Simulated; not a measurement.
{"formula": "Li2PaZrS4", "space_group": "P2/m", "property": "band gap", "method": {"name": "HSE06, without phonons or spin–orbit coupling", "program": "dft", "known_error": "In our tests HSE06 left no gap in two magnets that are measured to have one of about 1 eV or more."}, "notes": ["The calculation keeps the crystal's symmetry, so it could miss a gap that needs orbitals or charges to order, or atoms to pair.", "The remaining notes are on the crystal's structure and ground state.", "Few compounds of Pa have been made, so a missing competing phase is likelier than usual.", "A partly filled 5f shell has several states in r²SCAN, and a calculation can end in one that is up to 0.1 eV per atom above the lowest, with another gap and another ranking of the magnetic orders. In our tests, r²SCAN's volumes for metals with moments on uranium, plutonium or americium ran from 6% too small to 15% too large.", "The ground state's moments on protactinium are the spins alone, without the orbital moments that spin–orbit coupling brings. The real moments on protactinium, and their order, may be quite different, and in many such metals they vanish.", "DFT can miss strong correlation in the 5f bands of protactinium, so the real states at the Fermi level may be quite different.", "r²SCAN can give a metal moments that are too large, or that the real one lacks, and can choose the wrong order."], "structure": {"cell": {"a": 6.473, "b": 3.727, "c": 6.689, "beta": 108.56}, "sites": [["Li", "1a", 0, 0, 0], ["Li", "1e", 0.5, 0.5, 0], ["Pa", "1f", 0, 0.5, 0.5], ["Zr", "1g", 0.5, 0, 0.5], ["S", "2m", 0.2652, 0, 0.7611], ["S", "2n", 0.261, 0.5, 0.2509]], "relaxed_in": "r²SCAN", "starting_structure": "a calculated one from the Alexandria database"}, "values": {"band_gap_eV": 0.0}, "ground_state": {"method": "r²SCAN", "program": "dft", "energy_above_hull_meV_per_atom": 39, "band_gap_eV": 0.0, "band_gap_with_spin_orbit_eV": 0.0, "magnetic_order": "antiferromagnetic"}, "run_times": {"this_property": ["HSE06 single point with band energies (16 atoms, 70 k-points, bands at 10 k-points, spin-polarised): 38 min on 16 vCPUs (Intel Xeon).", "HSE06 single point with band energies (16 atoms, 70 k-points, bands at 10 k-points, spin-polarised): 14 min on 32 vCPUs (Intel Xeon).", "PBEsol+U single point, 3 runs (16 atoms, 8 k-points, spin-polarised): 10 to 82 s each on 4 vCPUs (Intel Xeon), summing to 1.8 min.", "PBEsol+U search for the lowest filling of the orbitals (16 atoms, 8 k-points, spin-polarised, light settings): 52 s on 4 vCPUs (Intel Xeon).", "Together these used 17 vCPU-hours."]}}